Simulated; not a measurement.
{"formula": "Ni2As", "space_group": "P4/nmm", "property": "optical response and colour of a metal", "method": {"name": "r²SCAN", "program": "dft", "known_error": "In our tests on 21 metals, its reflectance near 633 nm missed the measured one by 4 percentage points in the median, but by 19 to 28 in copper, TiN and AuAl₂, and in an earlier test by 38 in VN."}, "notes": ["The spectrum is that of independent particles, without local fields or spin–orbit coupling. The free electrons' damping isn't calculated, but taken as 0.1 eV. The transitions between bands are smeared by 0.1 eV, and their lifetimes, which would smooth peaks and dips, are left out.", "A reflectance is a flat surface's at normal incidence, and the colour is that of its mirror reflection in daylight. They and ε are means over polarisations. The film is free-standing and has that mean ε, and the sunlight is AM1.5G. The sphere is far smaller than the wavelength, and a value for a range is a mean over photon energy.", "The lowest plasmon is taken as the first energy at which ε₁ rises through zero with an ε₂ under 2, or under 5 if that zero is sharp. The strongest peak of energy loss can lie far higher. Over 8 eV ε₁ often grazes zero, so the plasmon can be many eV wide, and another zero could have counted. Its energy hasn't been tested against measurement."], "caution": "The crystal's structure or ground state is in some doubt; see the notes after the results.", "structure": {"origin_choice": 2, "cell": {"a": 3.576, "c": 5.803}, "sites": [["Ni", "2a", 0.75, 0.25, 0], ["Ni", "2c", 0.25, 0.25, 0.3352], ["As", "2c", 0.25, 0.25, 0.7297]], "relaxed_in": "r²SCAN", "starting_structure": "a calculated one from the Alexandria database"}, "values": {"unscreened_plasma_energy_of_free_electrons_eV": 5.06, "least_unscreened_plasma_energy_over_polarisations_eV": 4.63, "polarisation_of_plasmon_and_onset": "across c", "lowest_plasmon_eV": 18.56, "interband_onset_eV": null, "reflectance_percent": {"450 nm": 46, "550 nm": 51, "633 nm": 55, "650 nm": 56}, "permittivity_at_633_nm": {"ε1": -3.7, "ε2": 16}, "interband_ε2": {"0.5 eV": 43, "0.75 eV": 35, "1 eV": 23, "1.25 eV": 23, "1.5 eV": 21, "2 eV": 15, "3 eV": 11, "5 eV": 8.8}, "plasmonic_quality_−ε1/ε2_at_633_nm": 0.23, "colour_CIELAB": {"L*": 77, "a*": 1, "b*": 6, "C*": 6}, "sunlight_absorbed_by_an_opaque_piece_percent": 41, "daylight_through_a_10_nm_film_percent": 30, "width_of_hyperbolic_range_eV": 0.0, "absorption_of_a_small_sphere_in_water_um2_per_um3": {"400 to 700 nm": 19, "700 to 1350 nm": 6.2}, "mean_interband_ε2_from_800_to_2500_nm": 27}, "ground_state": {"method": "r²SCAN", "program": "dft", "energy_above_hull_meV_per_atom": 43, "magnetic_order": "none"}, "notes_on_the_results": {"notes": ["The free electrons' plasma energy is 5.06 eV (5.3 across c and 4.6 along c). The plasmon is given for light polarised across c, where the crystal conducts best. That polarisation's ε₁ first rises through zero at 3.44 eV, but with an ε₂ of 10 that is too damped to count as a plasmon. The lowest zero that is sharp, or has little loss, is the plasmon at 18.56 eV.", "Up to 8 eV, the mean ε₂ of the transitions between bands has a local peak of 9.0 at 4.9 eV. For light polarised across c, the ε₂ of the transitions between bands is already over 1 at 0.3 eV, the lowest energy that is looked at, so no onset is given. A clear window, in which it stays under 1 just above the plasmon, is looked for only where the plasmon lies under 5 eV.", "At 633 nm, depending on the polarisation, it reflects 57% across c and 52% along c, a contrast of 5 points.", "Between 0.5 and 5 eV, a small sphere of it in water absorbs with its most prominent peak at 4.16 eV, where its cross-section for each volume is 53 μm² per μm³ and ε is −1.1 + 6.9i for the polarisation that absorbs most. The sphere's plasmon needs ε₁ near −3.5 and a small ε₂.", "From 2.50 eV to 3.43 eV, ε₁ is negative for one polarisation and positive for another, and that is the widest of several such stretches. But to count as hyperbolic it has to be larger in size than ε₂ in both, and no such range is 0.05 eV wide. Within that stretch it comes nearest at 2.96 eV, where ε is −1.5 + 12i across c and 1.5 + 10i along c.", "The remaining notes are on the crystal's structure and ground state.", "Another structure of this formula, one built by analogy with a form of Pd₂As, in space group Cmc2_1, lies 33 meV per atom below the crystal."]}, "run_times": {"this_property": ["r²SCAN single point with independent-particle optics (6 atoms, 810 k-points, 405-point k-mesh for the optics, 99 bands, k·p interpolation between the k-points): 79 s on 4 vCPUs (Intel Xeon)."]}}